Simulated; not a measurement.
{"formula": "Na2BaPuBr8", "space_group": "P2/m", "property": "refractive index and optical absorption", "method": {"name": "r²SCAN+rVV10 by independent particles, moved to HSE06's gap, without excitons, local fields, phonons or spin–orbit coupling", "program": "dft", "known_error": "We have no test on magnets, and in our tests on 54 other crystals with direct gaps over 1.2 eV, it missed the refractive index measured below the gap by 3% on average."}, "notes": ["Spin–orbit coupling, which is left out, splits a partly filled f shell, and may change the gap and this spectrum markedly.", "The onsets share the error of HSE06's gap. We have no test on such magnets, and in our tests on four magnetic dioxides of actinides HSE06 missed the measured gap by 0.3 eV on average.", "Coordinates of k are in the reciprocal axes of the conventional cell.", "The remaining notes are on the crystal's structure and ground state.", "A partly filled 5f shell has several states in r²SCAN, and a calculation can end in one that is up to 0.1 eV per atom above the lowest, with another gap and another ranking of the magnetic orders.", "r²SCAN puts the filled 5f levels of plutonium too high and the empty ones too low, so the real gap may be much wider than r²SCAN's, as it was by 1.5 to 2 eV in our tests of three dioxides.", "r²SCAN+rVV10 can choose the wrong magnetic order, or give one to a crystal that really has none."], "caution": "Some of these results are doubtful; see the notes after them.", "structure": {"cell": {"a": 6.825, "b": 9.123, "c": 6.674, "beta": 91.29}, "sites": [["Na", "2i", 0, 0.2422, 0], ["Ba", "1g", 0.5, 0, 0.5], ["Pu", "1h", 0.5, 0.5, 0.5], ["Br", "2m", 0.2423, 0, 0.1154], ["Br", "2n", 0.2562, 0.5, 0.1656], ["Br", "4o", 0.2544, 0.2869, 0.6495]], "relaxed_in": "r²SCAN+rVV10", "starting_structure": "a calculated one from the Alexandria database"}, "values": {"refractive_index_at_long_wavelengths": 1.88, "electronic_permittivity": 3.52, "refractive_index_at_589_nm": 1.98, "refractive_index_at_589_nm_by_polarisation": {"at 32° from c": 1.88, "at 34° from a": 2.01, "along b": 2.05}, "birefringence_at_long_wavelengths": 0.049, "birefringence_at_589_nm": 0.168, "abbe_number": null, "onset_of_direct_absorption_at_1_per_μm_eV": 1.37, "onset_above_band_gap_eV": 0.32, "onset_of_direct_absorption_at_10_per_μm_eV": 3.94, "direct_absorption_at_589_nm_per_μm": 3.1, "efficiency_of_an_ideal_solar_cell_0.5_μm_thick_by_direct_absorption_percent": 20.4}, "ground_state": {"method": "r²SCAN+rVV10", "program": "dft", "energy_above_hull_meV_per_atom": 74, "magnetic_order": "ferromagnetic", "kind_of_order_is_decided_in_this_method": false}, "notes_on_the_results": {"notes": ["Every transition is moved up by 0.92 eV, which makes the least direct gap 1.17 eV, as in HSE06. The band gap in HSE06 is 1.05 eV, and without phonons nothing is absorbed between the two.", "The transition across r²SCAN+rVV10's least direct gap, at the zone-boundary point k = (0, 0.5, 0), is forbidden or nearly so: its Kane energy 2|p|²/m is under 0.01 eV. No transition at that point up to 3.0 eV higher has a mean Kane energy of 1 eV.", "Some polarisation reaches 1 per μm at 1.17 eV, and each has done so by 1.72 eV. But they don't all reach it at once until 1.93 eV.", "Up to 8 eV, the mean ε₂, smoothed by 0.1 eV, has 5 peaks, of which the lowest in energy and the most prominent are 1.0 at 2.4 eV, 1.2 at 4.7 eV, 2.2 at 5.9 eV and 3.5 at 7.3 eV.", "Light of 589 nm lies above the direct gap, so the index there is the real part of a complex one, which we haven't tested and which can change fast with the wavelength. The mean index doesn't rise from 656 nm to 486, where it is 2.00 and 1.83, so it has no Abbe number.", "Sunlight (AM1.5G) offers 45.6 mA/cm² above the band gap of 1.05 eV, of which a film 500 nm thick on a mirror, with no reflection at its front, absorbs 29.6 by direct transitions. With only the radiative loss of a perfect absorber with that gap, a film's efficiency would be 20.4%. That is as uncertain as the absorption near the edge.", "The shift exceeds the gap that it corrects, so the strength of the absorption near the edge is uncertain. Where that absorption is strong, the index is uncertain too, even at long wavelengths. In a magnet one shift for all transitions is crude, and those within an ion's own shell, which colour many such crystals, are missing. With Pu, spin–orbit coupling could lower the edge by anything from almost nothing to about 1.2 eV, and no value from this spectrum is corrected for that. If p, d or f levels of Pu form a band edge, spin–orbit coupling mixes them, which can brighten a weak or forbidden transition, though not one that parity forbids, and can shrink the spread between polarisations. r²SCAN+rVV10 misplaces the f levels of Pu, so the transitions from or to them are unreliable.", "The remaining notes are on the crystal's structure and ground state.", "The ground state's moments on plutonium are the spins alone, without the orbital moments that spin–orbit coupling brings. The real moments on plutonium, and their order, may be quite different, or they may vanish.", "The magnetic order is undecided, since the lowest states are too close to rank with confidence."]}, "run_times": {"this_property": ["HSE06 single point with band energies, 2 runs (12 atoms, 3×3×3 k-mesh, bands at 7 k-points, spin-polarised): 5.4 to 7.8 min each on 16 vCPUs.", "PBEsol+U single point, 2 runs (12 atoms, 8 k-points, spin-polarised): 25 to 41 s each on 4 vCPUs (Intel Xeon).", "PBEsol+U search for the lowest filling of the orbitals (12 atoms, 8 k-points, spin-polarised, light settings): 91 s on 4 vCPUs (AMD EPYC).", "r²SCAN+rVV10 single point with independent-particle optics, 2 runs (12 atoms, 96 k-points, spin-polarised): 81 s (1 k-point for the optics, 34 empty bands) and 7.3 min (89 empty bands, k·p interpolation between the k-points) on 16 vCPUs (Intel Xeon).", "Together these used 6.0 vCPU-hours."]}}